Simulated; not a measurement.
{"formula": "BaAg2Se2", "space_group": "I4/mmm", "property": "refractive index and optical absorption", "method": {"name": "r²SCAN+rVV10 by independent particles, moved to HSE06's gap, without excitons, local fields, phonons or spin–orbit coupling", "program": "dft", "known_error": "In our tests on 54 crystals with direct gaps over 1.2 eV, it missed the refractive index measured below the gap by 3% on average, while Abbe numbers were about a quarter too high, and absorption near the edge was often only half the measured."}, "notes": ["The onsets share the error of HSE06's gap. In our tests on 80 compounds of Cu or Ag, HSE06 missed the measured gap by 0.35 eV on average, and was usually too narrow.", "The remaining notes are on the crystal's structure and ground state.", "r²SCAN+rVV10 puts Cu's and Ag's filled d levels too high, so such a compound's gap is typically 0.6 to 1.1 eV too narrow, and can close."], "caution": "Some of these results are doubtful; see the notes after them.", "structure": {"cell": {"a": 4.162, "c": 14.152}, "sites": [["Ag", "4d", 0, 0.5, 0.25], ["Ba", "2a", 0, 0, 0], ["Se", "4e", 0, 0, 0.3783]], "relaxed_in": "r²SCAN+rVV10", "starting_structure": "a calculated one from the Alexandria database"}, "values": {"refractive_index_at_long_wavelengths": 2.8, "electronic_permittivity": 7.85, "refractive_index_at_589_nm": 3.33, "refractive_index_at_589_nm_by_polarisation": {"across c": 3.16, "along c": 3.63}, "birefringence_at_long_wavelengths": 0.308, "birefringence_at_589_nm": 0.475, "abbe_number": null, "onset_of_direct_absorption_at_1_per_μm_eV": 1.75, "onset_above_band_gap_eV": 0.1, "onset_of_direct_absorption_at_10_per_μm_eV": 2.43, "direct_absorption_at_589_nm_per_μm": 6.6, "efficiency_of_an_ideal_solar_cell_0.5_μm_thick_by_direct_absorption_percent": 25.9}, "ground_state": {"method": "r²SCAN+rVV10", "program": "dft", "energy_above_hull_meV_per_atom": 9, "magnetic_order": "none"}, "notes_on_the_results": {"notes": ["Every transition is moved up by 0.40 eV, which makes the least direct gap 1.71 eV, as in HSE06. The band gap in HSE06 is 1.65 eV, and without phonons nothing is absorbed between the two.", "The transition across r²SCAN+rVV10's least direct gap, at Γ, is allowed: its Kane energy 2|p|²/m is 5.99 eV, as a mean over polarisations (4.8 across c and 8.3 along c). That is summed over the 3 transitions within about 0.03 eV of the lowest.", "The polarisations' onsets lie close together: their spread, from where one reaches 1 per μm to where all do, is 0.01 eV.", "Up to 9 eV, the mean ε₂, smoothed by 0.1 eV, has peaks of 7.3 at 3.2 eV, 7.5 at 4.4 eV and 9.2 at 5.4 eV.", "Light of 589 nm lies above the direct gap, so the index there is the real part of a complex one, which we haven't tested and which can change fast with the wavelength. The mean index rises by 0.2121 from 656 to 486 nm, for an Abbe number of 11.0, which doesn't count, since the crystal absorbs at or near those wavelengths.", "Sunlight (AM1.5G) offers 23.9 mA/cm² above the band gap of 1.65 eV, of which a film 500 nm thick on a mirror, with no reflection at its front, absorbs 20.8 by direct transitions. With only the radiative loss of a perfect absorber with that gap, a film's efficiency would be 25.9%.", "The remaining notes are on the crystal's structure and ground state.", "The crystal lies 9 meV per atom above another structure of this formula, one built by analogy with a form of BaAg₂Te₂, in space group Pnma."]}, "run_times": {"this_property": ["HSE06 single point with band energies (5 atoms, 147 k-points, bands at 4 k-points): 17 s on 16 vCPUs (AMD EPYC).", "r²SCAN+rVV10 single point with independent-particle optics (5 atoms, 147 k-points, 69 bands, k·p interpolation between the k-points): 28 s on 4 vCPUs (AMD EPYC).", "r²SCAN+rVV10 single point with independent-particle optics (5 atoms, 147 k-points, 1 k-point for the optics, 14 empty bands): 12 s on 4 vCPUs (AMD EPYC).", "Together these used 7.2 vCPU-minutes."]}}